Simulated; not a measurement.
{"formula": "BaMgAsF", "space_group": "P4/nmm", "property": "point defect", "of": {"defect": "F on As's site"}, "method": {"name": "DD-RSH-CAM supercell at one k-point, with the atoms held where r²SCAN left them after a search in PBEsol, and corrected for its size", "program": "VASP 6.6.1, with our DFT code for the band gap and the permittivities, and pydefect 0.10.1 for the correction"}, "notes": ["Charges from +2 to 0 were calculated, in a supercell of 48 atoms whose images lie 9.8 Å apart. There, at one mean-value k-point, away from Γ, VASP relaxed nine defect structures with PBEsol, and then, with r²SCAN, the best at each charge that the defect held. A relaxation stops, often at its first step in the second functional, once it is predicted to gain under 4 meV more in the first or 8 meV in the second, and that gain is counted. One that runs out of steps may have up to 50 meV left. The size correction (after Kumagai and Oba) uses a static permittivity of 13.1 to 13.7 by axis.", "Only the nearest neighbours are listed, so longer bonds may be left out.", "In our tests on seven alkali halides, DD-RSH-CAM's gap was within 0.45 eV of the measured one in five, and 0.8 and 1.3 eV too wide in the two fluorides. So this gap may be too wide, and levels may lie nearer one edge or both than is given.", "The remaining notes are on the crystal's structure and ground state.", "The gap in r²SCAN is typically 20 to 30% too narrow, by our tests."], "caution": "Some of these results are doubtful; see the notes after them.", "values": {"host_band_gap_eV": 2.63, "stable_charges": [2, 1, 0], "further_charges_may_be_stable": true, "transition_levels": [{"charges": "+2/+1", "above_valence_band_eV": 1.24, "below_conduction_band_eV": 1.39}, {"charges": "+1/0", "above_valence_band_eV": 1.74, "below_conduction_band_eV": 0.9}]}, "structure": {"origin_choice": 2, "cell": {"a": 4.397, "c": 9.608}, "sites": [["Ba", "2c", 0.25, 0.25, 0.346], ["Mg", "2a", 0.75, 0.25, 0], ["As", "2c", 0.25, 0.25, 0.8401], ["F", "2b", 0.75, 0.25, 0.5]], "relaxed_in": "r²SCAN", "starting_structure": "a calculated one, made by putting other elements into a structure from the Materials Project or the Crystallography Open Database and relaxing it with the learned potential PET-OMat"}, "ground_state": {"method": "r²SCAN", "program": "our DFT code", "energy_above_hull_meV_per_atom": 0, "magnetic_order": "none"}, "notes_on_the_results": {"notes": ["VASP then ran DD-RSH-CAM on three of the defect's structures and on the perfect cell, with the atoms held. Those are the states that were stable in r²SCAN or might become so, and the hybrid hasn't tested any other charge. The valence-band top is the perfect cell's highest level, moved by r²SCAN's step from its k-point to the true top, and the gap of 2.6 eV is DD-RSH-CAM's by our DFT code. DD-RSH-CAM's share of exact exchange falls from 100% at short range to 18% at long range, which is the inverse of the crystal's electronic permittivity, and is half way between at 0.4 Å.", "As the Fermi level rises through the gap, the defect's charge goes from +2 to +1, then 0. (+2/+1) lies 1.24 eV above the valence-band top and 1.39 eV below the conduction-band bottom. (+1/0) lies 1.74 eV above the valence-band top and 0.90 eV below the conduction-band bottom. No negative state was found to be stable in the gap.", "Counting from the valence-band top, the study from r²SCAN's energies, in HSE06's gap of 2.2 eV, has (+2/+1) at 0.93 eV; (+1/0) at 1.47 eV. That puts (+2/+1) 1.27 eV and (+1/0) 0.73 eV below HSE06's conduction-band bottom.", "At a charge of +2, it has 4 Mg at 2.17 to 2.47 Å, where As had 4 Mg at 2.68 Å and 4 Ba at 3.59 Å (of which 4 Ba are now 4.25 to 4.48 Å away), and lies 1.1 Å off the site. At a charge of +1, with one unpaired electron and 51% of the atoms' spin on two As and two Mg, it has 2 Mg at 1.99 Å and 1 Ba at 2.76 Å, where As had 4 Mg at 2.68 Å and 4 Ba at 3.59 Å (of which 3 Ba are now 4.00 to 4.95 Å away and 2 Mg are now 3.59 to 3.64 Å away), and lies 1.3 Å off the site. At a charge of 0, it has 2 Mg at 1.98 Å and 1 Ba at 2.64 Å, where As had 4 Mg at 2.68 Å and 4 Ba at 3.59 Å (of which 3 Ba are now 4.00 to 5.08 Å away and 2 Mg are now 3.68 to 3.74 Å away), and lies 1.5 Å off the site.", "No run was made at a negative charge, since the search stops where PBEsol shows no level of the defect's own for more electrons, so such a state isn't ruled out."], "on_the_method": {"known_error": "This sort of defect wasn't checked systematically, but donors' levels deeper than 0.1 eV were 0.4 eV from measured ones on average, and anion vacancies' 0.2 eV."}}, "run_times": {"this_property": ["Our DFT code, r²SCAN DFPT permittivity and Born charges with their ground state (8 atoms, 72 k-points, further k-points of its own for the field's response): 53 s on 4 vCPUs (AMD EPYC).", "Our DFT code, RPA@r²SCAN dielectric matrix at one q-point with its ground state (8 atoms, 4 k-points, 775 empty bands, 150 eV screening cutoff): 11 s on 16 vCPUs (AMD EPYC).", "Our DFT code, DD-RSH-CAM single point (8 atoms, 64 k-points): 16 s on 16 vCPUs (AMD EPYC).", "Our DFT code, r²SCAN single point (8 atoms, 64 k-points): 8 s on 4 vCPUs (AMD EPYC).", "Our DFT code, HSE06 single point (8 atoms, 64 k-points): 23 s on 16 vCPUs (AMD EPYC).", "Our DFT code, r²SCAN single point with band energies (8 atoms, 147 k-points, bands at 4 k-points): 8 s on 4 vCPUs (AMD EPYC).", "Our DFT code, r²SCAN DFPT Γ-point phonons, permittivity and Born charges with their ground state (8 atoms, 72 k-points, further k-points of its own for the field's response): 32 s on 16 vCPUs (AMD EPYC).", "pydefect, finite-size charge corrections, 9 runs: 3 to 4 s each on 4 vCPUs (AMD EPYC), summing to 28 s.", "Its runs, timed or not, include those on the perfect crystal, and the semilocal search for the defect's structures."]}}